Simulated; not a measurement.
{"reaction": "GaH2(NHMe) → GaH3 + HN=CH2", "what": "β-Hydride elimination from NHMe in dihydrido(methylamido)gallium, in the gas", "ligands": {"NHMe": "methylamido"}, "about": "Each species is calculated as one uncharged molecule in vacuum, in its lowest form found, whatever its form in a real solid, liquid or vapour. Molecules are chosen to fill series, and some have never been made.", "series": ["β-Hydride elimination from NHMe in MH2(NHMe), in the gas", "β-Hydride elimination from X in GaH2X, in the gas", "β-Hydride elimination from NHMe in Ga(NHMe)Z2, in the gas"], "method": {"program": "The DFT code, in Gaussian basis sets, with all electrons and scalar relativity (X2C).", "structures": "Shapes, conformers and spins were searched with the learned potential OrbMol-v2. The lowest few of each spin were then relaxed in PBE0-D3(BJ), which also gave the harmonic vibrations. That used x2c-TZVPPall on C and H, and the energies' basis on other atoms.", "energies": "Single points on those structures, each with a search for lower electronic states, in x2c-TZVPPall (quadruple zeta from K on) with added diffuse functions, and with no counterpoise correction. Open shells are unrestricted, and so is a singlet where that lowers it. Each species has the spin that is lowest in ωB97M-V, which is the main method. ωB97M(2) is a double hybrid.", "CCSD(T)": "On restricted Hartree–Fock orbitals, in x2c-TZVPPall, plus MP2's change on going to x2c-QZVPPall with added diffuse functions. Hf to Hg instead have cc-pwCVTZ-PP and cc-pwCVQZ-PP, with core potentials. The valence is correlated, with any shells just under it, and the rest is frozen. It isn't extrapolated to a complete basis.", "thermal_terms": "An ideal gas at 1 bar, of rigid rotors with PBE0-D3(BJ)'s unscaled harmonic vibrations. The entropy of modes under about 100 cm⁻¹ is damped by Grimme's formula. Only one conformer counts, so entropies and free energies of floppy molecules are rough. All the methods share these terms, and the spin–orbit shift.", "charges_and_bond_orders": "Intrinsic charges and spin populations come from the DFT code's own form of intrinsic atomic orbitals, and bond orders are Wiberg–Mayer indices in similar orbitals.", "spin_orbit_coupling": "Only degenerate radicals' first-order lowering is counted, from their PBE0 orbitals, or for a free atom from the DFT code's built-in PBE atom."}, "check_against_measurements": "This kind of step is unchecked, as the check had no such case. On 16 measured enthalpies of reductive elimination (of H2, CH4, SiH4 or a halogen, mostly from groups 13 and 14), ωB97M-V is off by a mean of 11 kJ/mol (3.7%), and passes the marks that were set beforehand.", "check_of_the_search": "Of 139 random reactions that were searched again, with 2.5 times the effort and other random starts, 0 of 263 species and 2 of 32 saddles came out over 4 kJ/mol lower. The largest fall in a barrier was 41 kJ/mol (13%). The reaction enthalpies moved by a mean of 0.1 kJ/mol (0.04%). That leaves out 1 whose repeat hadn't ended.", "products_less_reactants": {"enthalpy_at_298_K_kJ_per_mol": {"ωB97M-V": 156.7, "PBE0-D3(BJ)": 170.7, "r²SCAN-D4": 168.2, "ωB97M(2)": 161.9, "CCSD(T)": 159.3}, "agreement": "The 5 values agree on its sign. They span 14 kJ/mol, or 9% of ωB97M-V's.", "its_parts_kJ_per_mol": {"ωB97M-V electronic energy": 175.9, "spin–orbit shift": 0.0, "PBE0-D3(BJ) zero-point energy": -23.5, "heating to 298 K": 4.3}, "PBE0-D3(BJ)_entropy_at_298_K_J_per_mol_K": 142, "ωB97M-V_Gibbs_energy_at_1_bar_kJ_per_mol": {"298 K": 114, "500 K": 86, "700 K": 58}, "D3(BJ)_dispersion's_part_of_PBE0's_value_kJ_per_mol": 5.2}, "barrier": {"path": "One step, in the reactant's spin, in which a hydrogen moves from the ligand's β carbon to the centre, through a four-membered ring. No other mechanism was searched, and one may be faster.", "search": "It's the lowest found in 16 tries with the learned potential OrbMol-v2, refined in PBE0-D3(BJ). It was followed downhill to both sides in PBE0-D3(BJ) too.", "check_against_measurements": "This reaction counts as unchecked, as the check had too few cases like it. A check on 9 measured activation energies (of β-hydride elimination from alkyls of B, Al and Ga, and of the decay of SiH4, Si2H6 and GeH4) missed its marks, as only 5 gave a saddle in PBE0. With ωB97M-V added for such saddles, 9 of the same cases give one, and ωB97M-V is off by a mean of 10 kJ/mol (6.3%), and most on Si2H6, whose saddle lies under its products. Its changes between like molecules are 83% off, and too few are clear for a verdict.", "from_the_separate_reactants_to_the_saddle_without_tunnelling": {"enthalpy_at_298_K_kJ_per_mol": {"ωB97M-V": 160.7, "PBE0-D3(BJ)": 156.5, "r²SCAN-D4": 144.7, "ωB97M(2)": 163.9, "CCSD(T)": 161.8}, "agreement": "The 5 values agree on its sign. They span 19 kJ/mol, or 12% of ωB97M-V's.", "its_parts_kJ_per_mol": {"ωB97M-V electronic energy": 175.2, "spin–orbit shift": 0.0, "PBE0-D3(BJ) zero-point energy": -12.5, "heating to 298 K": -1.9}, "PBE0-D3(BJ)_entropy_at_298_K_J_per_mol_K": -8, "ωB97M-V_Gibbs_energy_at_1_bar_kJ_per_mol": {"298 K": 163, "500 K": 165, "700 K": 167}, "D3(BJ)_dispersion's_part_of_PBE0's_value_kJ_per_mol": -0.9}, "saddle_in_PBE0-D3(BJ)": {"imaginary_wavenumber_cm⁻¹": 591, "breaking": [{"bond": "C–H", "length_Å": 1.767, "order": 0.25}, {"bond": "Ga–N", "length_Å": 2.087, "order": 0.48}], "forming": [{"bond": "Ga–H", "length_Å": 1.673, "order": 0.59}], "moving_hydrogen's_intrinsic_charge_e": -0.13, "centre's_intrinsic_charge_e": 0.45, "atoms_Å": "Ga 0.000 0.000 0.000; H -1.032 -0.838 0.779; H 0.145 0.447 -1.463; C 1.376 1.233 1.366; N 0.135 1.679 1.233; H 1.486 -0.386 0.666; H 1.783 0.868 2.309; H 2.109 1.562 0.635; H -0.416 1.464 2.058"}}, "rates": {"method": "Transition-state theory for this one path, with no tunnelling or recrossing. It's capped where the step or its reverse would outrun the collisions of hard spheres 5 Å across. It's the forward rate alone, in the high-pressure limit, so a small molecule at a reactor's pressure can be far slower, and a surface far faster. The rates aren't checked against measurements, and an error of 10 kJ/mol changes one 8-fold at 300 °C. The methods share their entropies, whose error can be tenfold too, and isn't in the spread.", "200 °C": {"log10_of_the_rate_per_s": {"ωB97M-V": -5.2, "PBE0-D3(BJ)": -4.7, "r²SCAN-D4": -3.4, "ωB97M(2)": -5.5, "CCSD(T)": -5.3}, "spread_across_methods_in_powers_of_ten": 2.1, "in_ωB97M-V": {"set_by": "the saddle", "ΔH_kJ_per_mol": 160, "log10_of_the_prefactor_of_exp(−ΔH/RT)_per_s": 12.5}}, "300 °C": {"log10_of_the_rate_per_s": {"ωB97M-V": -2.0, "PBE0-D3(BJ)": -1.6, "r²SCAN-D4": -0.5, "ωB97M(2)": -2.3, "CCSD(T)": -2.1}, "spread_across_methods_in_powers_of_ten": 1.8, "in_ωB97M-V": {"set_by": "the saddle", "ΔH_kJ_per_mol": 160, "log10_of_the_prefactor_of_exp(−ΔH/RT)_per_s": 12.5}}, "400 °C": {"log10_of_the_rate_per_s": {"ωB97M-V": 0.2, "PBE0-D3(BJ)": 0.6, "r²SCAN-D4": 1.5, "ωB97M(2)": 0.0, "CCSD(T)": 0.2}, "spread_across_methods_in_powers_of_ten": 1.5, "in_ωB97M-V": {"set_by": "the saddle", "ΔH_kJ_per_mol": 159, "log10_of_the_prefactor_of_exp(−ΔH/RT)_per_s": 12.6}}}, "species": [{"species": "GaH2(NHMe)", "name": "dihydrido(methylamido)gallium", "formula": "CH6GaN", "spin": "singlet", "starts_relaxed": {"by the learned potential": 24, "by DFT, until clearly higher": 1}, "in_PBE0-D3(BJ)": {"bonds_to_the_centre": [{"ligand": "H", "count": 2, "distances_Å": {"Ga–H": 1.545}, "bond_order": 0.94, "relaxed_force_constant_N_per_m": 234, "ligand's_intrinsic_charge_e": -0.15}, {"ligand": "NHMe", "count": 1, "distances_Å": {"Ga–N": 1.805}, "bond_order": 1.11, "relaxed_force_constant_N_per_m": 383, "ligand's_intrinsic_charge_e": -0.28}], "angles_degrees": {"H–Ga–H": [128], "H–Ga–N": [116, 117]}, "centre's_charge_e": {"intrinsic": 0.6, "Bader": 1.3}, "dipole_moment_D": 0.89, "highest_filled_level_eV": -6.75, "orbital_gap_eV": 5.92, "zero_point_energy_kJ_per_mol": 177.9, "entropy_at_298_K_J_per_mol_K": 303, "strongest_harmonic_infrared_bands_[cm⁻¹,km/mol]": [[530, 120], [650, 91], [734, 88], [2012, 290], [3005, 96]], "atoms_Å": "Ga 0.000 0.000 0.000; H -1.429 -0.155 0.566; H 0.478 -0.280 -1.444; C 2.669 0.791 0.870; N 1.270 0.568 1.149; H 2.877 0.561 -0.177; H 3.322 0.154 1.478; H 2.968 1.831 1.041; H 1.020 0.766 2.105"}}, {"species": "GaH3", "name": "gallium trihydride", "formula": "H3Ga", "spin": "singlet", "starts_relaxed": {"by the learned potential": 16, "by DFT, until clearly higher": 3}, "in_PBE0-D3(BJ)": {"bonds_to_the_centre": [{"ligand": "H", "count": 3, "distances_Å": {"Ga–H": 1.554}, "bond_order": 0.95, "relaxed_force_constant_N_per_m": 228, "ligand's_intrinsic_charge_e": -0.16}], "angles_degrees": {"H–Ga–H": [120]}, "centre's_charge_e": {"intrinsic": 0.47, "Bader": 1.18}, "dipole_moment_D": 0.0, "highest_filled_level_eV": -8.59, "orbital_gap_eV": 6.77, "zero_point_energy_kJ_per_mol": 49.2, "entropy_at_298_K_J_per_mol_K": 218, "strongest_harmonic_infrared_bands_[cm⁻¹,km/mol]": [[732, 157], [766, 275], [1989, 496]], "atoms_Å": "Ga 0.000 0.000 0.000; H 0.301 0.939 -1.200; H 1.107 -0.299 1.048; H -1.408 -0.639 0.152"}}, {"species": "HN=CH2", "name": "methanimine", "formula": "CH3N", "smiles": "C=N", "spin": "singlet"}], "run_times": ["search over shapes, conformers and spins, with the learned potential OrbMol-v2, 3 runs (4 to 9 atoms): 14 to 52 s each on 4 vCPUs (AMD EPYC).", "PBE0-D3(BJ) relaxations and vibrations, in the DFT code, 3 runs (4 to 9 atoms): 31 to 71 s each on 4 vCPUs (AMD EPYC).", "single points in four functionals, with PBE0's charges and bond orders, in the DFT code, 4 runs (4 to 9 atoms): 21 to 64 s each on 4 vCPUs (AMD EPYC).", "CCSD(T) in a triple-zeta basis, and MP2 in a quadruple-zeta one, in the DFT code, 2 runs (9 atoms): 20 to 23 s each on 8 vCPUs (AMD EPYC).", "CCSD(T) in a triple-zeta basis, and MP2 in a quadruple-zeta one, in the DFT code, 2 runs (4 to 5 atoms): 6 to 10 s each on 4 vCPUs (AMD EPYC).", "search for the saddle point, with the learned potential OrbMol-v2 (9 atoms): 77 s on 4 vCPUs (AMD EPYC).", "PBE0-D3(BJ) saddle search and vibrations, in the DFT code (9 atoms): 226 s on 4 vCPUs (AMD EPYC)."]}